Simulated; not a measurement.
{"material": "amorphous SiO₂/largely crystalline HfO₂ with an oxide layer of 75% Ag and 25% B", "family": "dipole layers between amorphous silica and largely crystalline hafnia", "design": {"dopant": "B", "codopant": "Ag", "share": 75}, "added_cations_1e14_per_cm2": {"Ag": 5.44, "B": 1.81}, "method": "Learned potentials made this structure. NEP89 quenched the two films, and PET-MAD relaxed them, and then, with every mass set to 25 u, melted the middle of the stack at 5000 K, held it at 3200 K for 4.5 ps, cooled it to 1400 K in 9 ps and then to 100 K, and relaxed it. r²SCAN at 500 eV (PAW, Γ point, dipole correction) then relaxed it for up to 12 steps, towards 0.12 eV/Å. Atoms tagged 0 stayed where the potentials put them, and those tagged 2 moved as one body. The undoped stacks' and crystalline oxides' values were calculated beforehand in the DFT code, with the same PAW files. A threshold shift is the vacuum step of a blank, which is the same stack with a layer of HfO₂, less this stack's.", "check_against_measurements": "This method missed its check: for six elements, differences between mean shifts were 0.32 V off, where 0.25 was allowed and predicting no change gives 0.44. That supports a large change's direction, and not its size. The other quantities are unchecked. No measured shift was compared for Ag. No measured shift was compared for B.", "limits": "There is no silicon channel, gate metal or fixed charge, and the layer was put at the interface by hand. The potentials have no explicit long-range electrostatics. PET-MAD's energies favour large dipoles more than r²SCAN's do, so it probably exaggerates differences between layers. The slab's free faces can set its gap. The melt's height is fixed by an assumed volume for each oxide, which the added thickness mostly repeats.", "note": "This is one small glass. Its step scatters from glass to glass by 0.6 to 1.2 V, depending on the layer, so only the mean of many is a prediction. A state's shares are as the DFT code divides it among the atoms, and another division would give other shares.", "zero_of_the_shifts": "The blank only adds HfO₂ to HfO₂, which should shift nothing, yet its vacuum step lies 0.26 ± 0.05 V from that of the stack with no layer, for an unknown cause. So the zero of these shifts is unsure by about that much, and those from the blank were mostly more negative than the measured ones.", "threshold_shift_of_all_cells_V": {"mean": -0.777, "standard_error": 0.094, "cells": 124, "mean_from_the_stack_with_no_layer": -0.51}, "r2SCAN": {"vacuum_step_hafnia_less_silica_eV": -0.797, "slab_gap_eV": 1.799, "highest_filled_state_shares": {"Si": 0.01, "O": 0.4, "Hf": 0.01, "Ag": 0.57, "B": 0.0}, "lowest_empty_state_shares": {"Si": 0.02, "O": 0.32, "Hf": 0.03, "Ag": 0.62, "B": 0.01}, "threshold_shift_V": -0.47, "largest_force_left_eV_per_angstrom": 0.083, "dopants": {"Ag": {"effective_coordination_number": 2.57, "oxygen_bond_angstrom": 2.275, "share_of_its_oxygens_on_Si": 0.38, "share_of_its_oxygens_on_Hf": 0.62}, "B": {"effective_coordination_number": 2.94, "oxygen_bond_angstrom": 1.372, "share_of_its_oxygens_on_Si": 0.33, "share_of_its_oxygens_on_Hf": 0.83}}, "Si_O_Si_bridges": 44, "oxygens_on_one_Si": 8, "O_O_bonds": 0}, "structure_from_the_learned_potentials": {"cell_angstrom": [10.5, 10.5, 29.0], "elements": "Si O Si O O O O O O Si O O Si O O O Si O O O Si O O O Si O O O O O Si O Si Si Si Si Si Si O O O O O Si Si O O O Si O O Si O Si Si O O Si O Si O O O O Si O O O O O Si O O O O Hf O O O O Hf O O Hf O Hf Hf O O O O O Hf O Hf O Hf O Hf Hf Hf O Hf O Hf O Hf O Hf O O Hf O O Hf O Hf O O O O O O Hf Hf Hf Hf O O O O Hf O O O O O O O O O Hf O O O O Ag O Ag O O Ag O Ag Ag B B Ag", "tags": "11010110011110111000000011111010111100011100100100101001100110111001000112222112122212121111211211121212221122211211221112111221122222221111221211111111111111", "positions_angstrom": [[10.194, 10.108, 12.488], [9.623, 2.671, 17.502], [9.562, 9.841, 6.73], [10.36, 8.546, 12.06], [8.583, 8.67, 6.122], [0.388, 0.55, 11.364], [2.525, 1.677, 12.228], [3.155, 3.699, 8.285], [9.185, 4.072, 6.025], [2.41, 5.639, 11.514], [2.676, 0.283, 10.081], [1.611, 8.362, 10.092], [8.083, 8.165, 9.797], [2.905, 9.26, 8.018], [4.324, 8.723, 10.259], [6.009, 3.484, 10.383], [2.896, 9.252, 9.633], [1.441, 1.63, 7.721], [7.373, 2.01, 6.204], [2.531, 6.176, 7.735], [7.741, 3.559, 6.656], [5.068, 5.57, 8.015], [2.299, 7.861, 5.794], [6.284, 1.317, 8.476], [1.731, 1.307, 10.887], [1.413, 2.658, 10.016], [9.484, 7.349, 9.931], [3.92, 0.75, 15.364], [8.633, 0.129, 12.522], [8.574, 0.166, 7.747], [7.752, 0.243, 11.15], [7.752, 3.458, 8.312], [5.611, 8.71, 11.279], [6.936, 2.54, 9.424], [5.934, 3.902, 12.009], [9.826, 5.965, 15.784], [7.122, 0.737, 7.22], [2.515, 6.272, 6.117], [0.587, 4.054, 7.74], [5.246, 8.088, 12.716], [7.315, 3.732, 12.779], [3.281, 5.513, 10.136], [2.121, 0.061, 5.816], [1.067, 1.28, 6.152], [4.642, 6.6, 13.077], [4.037, 5.784, 5.64], [10.129, 0.573, 5.817], [0.895, 6.16, 11.234], [3.575, 5.255, 8.569], [0.416, 9.106, 7.242], [4.723, 3.029, 12.672], [7.108, 8.424, 6.821], [5.46, 5.484, 12.152], [5.492, 5.781, 6.454], [1.964, 9.177, 6.692], [8.459, 9.693, 10.14], [6.224, 10.224, 11.4], [1.657, 3.068, 8.457], [7.347, 8.009, 8.38], [3.132, 2.971, 12.947], [6.89, 7.738, 10.831], [6.373, 9.893, 6.661], [3.13, 6.71, 12.47], [2.364, 4.252, 12.338], [0.352, 7.63, 10.809], [0.985, 2.749, 5.443], [1.237, 5.369, 5.569], [7.846, 1.718, 10.506], [6.233, 7.219, 6.188], [6.572, 4.59, 6.128], [0.334, 4.105, 6.14], [9.336, 5.59, 17.302], [7.714, 7.354, 19.97], [2.337, 8.246, 21.737], [0.574, 3.313, 23.552], [4.086, 7.133, 22.024], [5.831, 5.726, 21.538], [2.424, 9.765, 17.549], [3.892, 1.703, 19.747], [7.59, 0.506, 23.489], [5.965, 0.998, 19.262], [4.082, 3.317, 23.55], [0.58, 0.504, 23.495], [4.08, 1.882, 22.025], [0.573, 1.83, 19.943], [0.586, 7.13, 22.03], [9.282, 6.097, 19.18], [7.578, 3.316, 23.548], [0.481, 7.03, 19.982], [4.601, 9.877, 19.007], [0.397, 9.806, 19.197], [0.038, 1.815, 15.057], [9.328, 4.466, 23.125], [9.369, 8.078, 18.186], [5.744, 8.062, 18.984], [2.324, 0.469, 21.54], [9.045, 9.194, 19.783], [10.299, 10.266, 16.299], [9.425, 2.984, 19.42], [2.328, 4.465, 23.125], [2.039, 0.504, 19.248], [5.83, 2.997, 21.73], [4.385, 10.014, 16.931], [4.078, 5.757, 23.491], [0.576, 1.879, 22.023], [4.092, 8.565, 23.552], [0.691, 8.574, 17.319], [0.187, 7.348, 15.811], [5.831, 4.467, 23.119], [7.585, 8.566, 23.55], [5.836, 8.249, 21.728], [5.933, 4.841, 19.563], [5.76, 3.078, 18.6], [9.329, 5.726, 21.544], [2.042, 5.691, 19.269], [3.838, 4.599, 19.504], [9.339, 9.718, 23.121], [9.339, 8.247, 21.737], [2.128, 4.359, 17.591], [0.236, 4.572, 19.454], [7.222, 9.765, 19.294], [0.59, 8.562, 23.557], [4.254, 7.155, 19.933], [3.661, 3.109, 18.15], [0.75, 3.136, 16.502], [7.581, 1.882, 22.019], [5.839, 9.715, 23.12], [5.356, 8.343, 17.0], [2.888, 2.784, 14.55], [5.833, 0.473, 21.538], [7.577, 5.758, 23.497], [7.586, 7.132, 22.024], [4.082, 0.506, 23.494], [2.327, 2.994, 21.74], [9.334, 0.472, 21.534], [2.322, 5.721, 21.542], [4.672, 6.275, 14.626], [6.038, 0.717, 17.278], [6.124, 6.148, 18.191], [2.107, 1.828, 17.696], [0.58, 5.754, 23.502], [2.337, 9.715, 23.126], [7.755, 1.811, 19.931], [9.328, 3.0, 21.732], [0.273, 10.218, 13.977], [4.443, 2.904, 16.287], [7.928, 6.118, 12.766], [0.256, 4.663, 15.375], [8.828, 2.875, 13.996], [1.983, 7.07, 17.858], [7.988, 4.502, 19.577], [6.562, 6.287, 15.897], [8.497, 6.02, 14.876], [8.212, 0.427, 16.872], [6.718, 3.435, 16.224], [3.798, 2.088, 15.377], [0.036, 0.434, 15.127], [3.205, 6.609, 16.135]]}, "structure_after_r2SCAN": {"cell_angstrom": [10.5, 10.5, 29.0], "elements": "Si O Si O O O O O O Si O O Si O O O Si O O O Si O O O Si O O O O O Si O Si Si Si Si Si Si O O O O O Si Si O O O Si O O Si O Si Si O O Si O Si O O O O Si O O O O O Si O O O O Hf O O O O Hf O O Hf O Hf Hf O O O O O Hf O Hf O Hf O Hf Hf Hf O Hf O Hf O Hf O Hf O O Hf O O Hf O Hf O O O O O O Hf Hf Hf Hf O O O O Hf O O O O O O O O O Hf O O O O Ag O Ag O O Ag O Ag Ag B B Ag", "tags": "11010110011110111000000011111010111100011100100100101001100110111001000112222112122212121111211211121212221122211211221112111221122222221111221211111111111111", "positions_angstrom": [[10.224, 10.208, 12.404], [10.006, 3.178, 17.138], [9.562, 9.841, 6.73], [10.375, 8.632, 12.055], [8.583, 8.67, 6.122], [0.364, 0.569, 11.186], [2.447, 1.721, 12.248], [3.155, 3.699, 8.285], [9.185, 4.072, 6.025], [2.395, 5.708, 11.491], [2.744, 0.356, 10.076], [1.618, 8.458, 10.096], [8.083, 8.216, 9.788], [2.905, 9.26, 8.018], [4.337, 8.771, 10.237], [5.968, 3.495, 10.328], [2.915, 9.316, 9.628], [1.441, 1.63, 7.721], [7.373, 2.01, 6.204], [2.531, 6.176, 7.735], [7.741, 3.559, 6.656], [5.068, 5.57, 8.015], [2.299, 7.861, 5.794], [6.284, 1.317, 8.476], [1.735, 1.342, 10.858], [1.415, 2.698, 10.009], [9.498, 7.429, 9.913], [4.217, 1.153, 14.99], [8.656, 0.189, 12.494], [8.574, 0.166, 7.747], [7.752, 0.294, 11.143], [7.752, 3.458, 8.312], [5.612, 8.774, 11.264], [6.923, 2.55, 9.41], [5.888, 3.971, 11.931], [10.101, 6.455, 15.426], [7.122, 0.737, 7.22], [2.515, 6.272, 6.117], [0.587, 4.054, 7.74], [5.236, 8.155, 12.696], [7.251, 3.784, 12.725], [3.28, 5.562, 10.124], [2.121, 0.061, 5.816], [1.067, 1.28, 6.152], [4.716, 6.629, 13.007], [4.037, 5.784, 5.64], [10.129, 0.573, 5.817], [0.9, 6.263, 11.215], [3.575, 5.255, 8.569], [0.416, 9.106, 7.242], [4.626, 3.167, 12.583], [7.108, 8.424, 6.821], [5.496, 5.574, 11.99], [5.492, 5.781, 6.454], [1.964, 9.177, 6.692], [8.433, 9.75, 10.113], [6.224, 10.283, 11.398], [1.657, 3.068, 8.457], [7.347, 8.009, 8.38], [3.041, 3.072, 12.864], [6.888, 7.803, 10.82], [6.373, 9.893, 6.661], [3.165, 6.694, 12.497], [2.224, 4.29, 12.226], [0.358, 7.725, 10.801], [0.985, 2.749, 5.443], [1.237, 5.369, 5.569], [7.846, 1.768, 10.5], [6.233, 7.219, 6.188], [6.572, 4.59, 6.128], [0.334, 4.105, 6.14], [9.559, 6.115, 16.936], [7.979, 7.882, 19.619], [2.603, 8.786, 21.376], [0.84, 3.852, 23.191], [4.352, 7.672, 21.663], [6.098, 6.265, 21.177], [2.673, 10.219, 17.194], [4.167, 2.235, 19.43], [7.856, 1.045, 23.128], [6.239, 1.51, 18.914], [4.348, 3.856, 23.189], [0.846, 1.043, 23.134], [4.346, 2.421, 21.664], [0.867, 2.36, 19.582], [0.852, 7.669, 21.669], [9.538, 6.618, 18.818], [7.844, 3.855, 23.187], [0.734, 7.577, 19.623], [4.841, 10.407, 18.662], [0.663, 10.325, 18.872], [0.169, 2.224, 14.667], [9.594, 5.005, 22.764], [9.614, 8.599, 17.843], [6.003, 8.567, 18.664], [2.59, 1.008, 21.179], [9.309, 9.722, 19.43], [10.51, 10.793, 16.085], [9.726, 3.493, 19.033], [2.594, 5.004, 22.764], [2.318, 0.983, 18.899], [6.096, 3.536, 21.369], [4.635, 10.465, 16.601], [4.344, 6.296, 23.13], [0.842, 2.418, 21.662], [4.358, 9.104, 23.191], [0.933, 9.053, 16.992], [0.442, 7.852, 15.471], [6.097, 5.006, 22.758], [7.852, 9.105, 23.189], [6.102, 8.788, 21.368], [6.228, 5.305, 19.238], [6.028, 3.576, 18.233], [9.595, 6.265, 21.183], [2.302, 6.191, 18.941], [4.118, 5.128, 19.167], [9.605, 10.257, 22.76], [9.605, 8.786, 21.376], [2.366, 4.814, 17.282], [0.486, 5.114, 19.115], [7.476, 10.283, 18.945], [0.857, 9.101, 23.196], [4.473, 7.725, 19.58], [3.926, 3.614, 17.844], [1.11, 3.583, 16.058], [7.847, 2.421, 21.658], [6.105, 10.254, 22.759], [5.607, 8.815, 16.681], [2.841, 3.054, 14.5], [6.099, 1.012, 21.177], [7.843, 6.297, 23.136], [7.852, 7.672, 21.663], [4.348, 1.045, 23.132], [2.593, 3.533, 21.379], [9.6, 1.011, 21.173], [2.588, 6.26, 21.181], [4.908, 6.226, 14.522], [6.28, 1.208, 16.932], [6.374, 6.646, 17.897], [2.433, 2.282, 17.348], [0.846, 6.294, 23.141], [2.603, 10.254, 22.764], [8.033, 2.338, 19.558], [9.594, 3.539, 21.371], [0.432, 10.514, 13.795], [4.656, 3.32, 15.962], [7.936, 6.232, 12.543], [0.556, 5.159, 15.063], [8.875, 3.042, 13.787], [2.218, 7.542, 17.521], [8.269, 5.013, 19.224], [6.928, 6.505, 15.664], [8.805, 6.5, 14.474], [8.426, 1.081, 16.465], [6.966, 3.607, 15.828], [3.975, 2.451, 15.166], [0.198, 0.854, 14.86], [3.535, 6.923, 15.964]]}, "run_times": ["melt and quench of 2 cells with the learned potential PET-MAD, 64 runs (158 atoms): 3,214 to 6,331 s each on 4 vCPUs (AMD EPYC, Intel Xeon).", "r²SCAN relaxation, 126 runs (158 atoms): 135 to 856 s each on 16 vCPUs (AMD EPYC, Intel Xeon).", "HSE06 single point, 4 runs (158 atoms): 378 to 540 s each on 16 vCPUs (AMD EPYC)."]}